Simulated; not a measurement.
{"formula": "LaAgMo2O8", "space_group": "I-4", "property": "lattice thermal conductivity", "of": {"temperature_K": 300}, "method": {"name": "the phonons' Boltzmann equation with three-phonon, four-phonon and isotope scattering, and wave-like tunnelling between branches, on forces from r²SCAN", "program": "The DFT code, phono3py 4.13 and FourPhonon 1.3, with our own scripts for the force constants", "known_error": "In our test of r²SCAN near 300 K on 44 crystals that are bonded in three dimensions, it lay typically 13% above single crystals' measured values and 50% above polycrystals', and one in ten was off by a factor of 2."}, "notes": ["The crystal is taken as perfectly ordered, and any mixing of its elements on one kind of site, as in a solid solution, would usually lower the conductivity, and greatly if their masses differ widely.", "The conductivity is a mean over directions, for the perfect lattice as it is at 0 K, whether or not that survives to this temperature.", "The force constants were fitted to the forces in 118 randomly displaced supercells, with Born charges found by perturbation theory with r²SCAN.", "The strongest bonds set the cubic forces' share, which says little of a loosely held atom.", "The carriers' medians are weighted by the heat that each mode carries, and that of the free path needn't be the product of the other two. These medians follow whichever modes still carry the heat, so more scattering can raise them.", "Branches are counted from the lowest at each wavevector.", "The phonons' mesh has 810 wavevectors, and a listed mode's share of the heat is that of all its equivalent wavevectors together. The modes nearest Γ also stand for the longer waves that the mesh misses, so their shares, and those of the lowest frequencies, depend on the mesh.", "Tunnelling between branches is in the conductivity, and is left out of the shares of the heat and of the medians.", "An element's sites are numbered in the order in which the structure lists them.", "Wavevectors q are in the reciprocal axes of the conventional cell.", "The remaining notes are on the crystal's structure and ground state.", "r²SCAN puts Cu's and Ag's filled d levels too high, so such a compound's gap is typically 0.8 to 1.5 eV too narrow, and can close."], "structure": {"cell": {"a": 5.372, "c": 11.588}, "sites": [["Ag", "2a", 0, 0, 0], ["La", "2c", 0, 0.5, 0.25], ["Mo", "2b", 0, 0, 0.5], ["Mo", "2d", 0, 0.5, 0.75], ["O", "8g", 0.1407, 0.2336, 0.4133], ["O", "8g", 0.1482, 0.7372, 0.832]], "relaxed_in": "r²SCAN", "starting_structure": "a calculated one from the Alexandria database"}, "values": {"conductivity_W_per_m_K": 1.7, "conductivity_by_axis_W_per_m_K": {"a": 1.8, "b": 1.8, "c": 1.5}, "isotopically_pure_conductivity_W_per_m_K": 1.7, "conductivity_in_100_nm_grains_W_per_m_K": 1.5, "conductivity_by_axis_within_one_100_nm_grain_W_per_m_K": {"a": 1.5, "b": 1.5, "c": 1.4}, "frequency_below_which_heat_is_carried_in_100_nm_grains_cm-1": {"50%": 54, "90%": 328}, "percent_of_heat_by_the_lowest_three_branches_in_100_nm_grains": 60, "lattice_thermal_diffusivity_mm2_per_s": 0.73, "isochoric_heat_capacity_MJ_per_m3_K": 2.3, "heat_carriers": {"median_free_path_nm": 9.1, "median_speed_km_per_s": 2.0, "median_lifetime_ps": 4.2, "percent_of_heat_capacity_that_carries_half_the_heat": 1.3}, "frequency_below_which_heat_is_carried_cm-1": {"50%": 47, "90%": 302}, "percent_of_heat_by_frequency_cm-1": {"0 to 50": 54, "50 to 100": 17, "100 to 150": 8, "150 to 200": 3, "200 to 250": 4, "250 to 300": 3, "300 to 350": 3, "350 to 400": 3, "over 400": 4}, "percent_of_heat_by_branch": {"1": 21, "2": 25, "3": 20, "4": 1, "5": 2, "6": 1, "7 to 36": 30}, "modes_that_carry_the_most_heat": [{"branch": 3, "at": "q = (1/9, 0, 0)", "equivalent_wavevectors": 4, "frequency_cm-1": 32, "speed_km_per_s": 4.6, "lifetime_ps": 13, "percent_of_heat": 4.9}, {"branch": 3, "at": "q = (1/9, 0, 1/5)", "equivalent_wavevectors": 8, "frequency_cm-1": 39, "speed_km_per_s": 4.2, "lifetime_ps": 8.5, "percent_of_heat": 4.3}, {"branch": 2, "at": "q = (1/9, 1/9, 0)", "equivalent_wavevectors": 4, "frequency_cm-1": 22, "speed_km_per_s": 2.6, "lifetime_ps": 34, "percent_of_heat": 3.4}, {"branch": 3, "at": "q = (0, 0, 1/5)", "equivalent_wavevectors": 2, "frequency_cm-1": 25, "speed_km_per_s": 4.2, "lifetime_ps": 24, "percent_of_heat": 3.0}, {"branch": 2, "at": "q = (1/9, 0, 0)", "equivalent_wavevectors": 4, "frequency_cm-1": 18, "speed_km_per_s": 2.9, "lifetime_ps": 18, "percent_of_heat": 2.8}, {"branch": 2, "at": "q = (1/9, 0, 1/5)", "equivalent_wavevectors": 8, "frequency_cm-1": 22, "speed_km_per_s": 2.5, "lifetime_ps": 14, "percent_of_heat": 2.5}, {"branch": 1, "at": "q = (1/9, 0, 1/5)", "equivalent_wavevectors": 8, "frequency_cm-1": 19, "speed_km_per_s": 2.1, "lifetime_ps": 17, "percent_of_heat": 2.2}, {"branch": 1, "at": "q = (1/9, 1/9, 1/5)", "equivalent_wavevectors": 8, "frequency_cm-1": 24, "speed_km_per_s": 2.1, "lifetime_ps": 17, "percent_of_heat": 2.0}], "heat_capacity_weighted_anharmonic_linewidth_percent_of_frequency": 3.4, "cubic_forces_at_classical_thermal_displacements_percent_of_harmonic": 15, "four_phonon_percent_of_heat_carrying_phonons_scattering": 14, "tunnelling_percent_of_conductivity": 21}, "ground_state": {"method": "r²SCAN", "program": "dft", "energy_above_hull_meV_per_atom": 0, "magnetic_order": "none"}, "notes_on_the_results": {"notes": ["The conductivity would be 14% higher without four-phonon scattering, and unchanged in the relaxation-time approximation.", "Our own correction for the longest sound waves, which phono3py's mesh samples poorly, gives 10% of the conductivity.", "The grains' walls are taken to scatter every phonon. The conductivity in grains includes 0.36 W/(m K) of tunnelling, which was calculated again with the walls' scattering added to the modes' widths. The values by axis within one grain include tunnelling.", "Tunnelling isn't calculated again for the mean values without four-phonon scattering and with one isotope of each element, but is held at 0.35 W/(m K).", "By the fitted force constants, the lowest optical mode at Γ is 75 cm⁻¹, moving the atoms mostly perpendicular to c, with 77% of its kinetic energy on Ag and 12% on La; and the lowest mode of the waves that double the cell, at the zone-boundary point q = (0, 0, 1), is 45 cm⁻¹, moving the atoms mostly perpendicular to c, with 38% of its kinetic energy on Mo (25% on Mo2 and 14% on Mo1), 26% on La and 25% on O (13% on O2 and 13% on O1). A mode can be low because its atoms are heavy, so these shares needn't show which atom is held most loosely.", "A separate calculation of its harmonic spectrum, by frozen waves, found no imaginary mode at its own wavevectors."]}, "run_times": {"this_property": ["Drawing of randomly displaced supercells: 2 s on 4 vCPUs (AMD EPYC).", "r²SCAN single point, 102 runs: from 12 s (36 atoms, 4 k-points) to 35 s (48 atoms, 2×2×2 k-mesh) on 4 vCPUs (AMD EPYC), summing to 42 min.", "r²SCAN single point, 20 runs: from 10 s (60 atoms, 6 k-points) to 21 s (60 atoms, 12 k-points) on 16 vCPUs (AMD EPYC), summing to 4.4 min.", "r²SCAN DFPT permittivity and Born charges with their ground state (12 atoms, 5×5×5 k-mesh, further k-points of its own for the field's response): 13 s on 16 vCPUs (AMD EPYC).", "phono3py and FourPhonon, phonon Boltzmann transport with three-phonon scattering and randomly sampled four-phonon processes, after a fit of force constants to given forces (12 atoms, 810 three-phonon q-points): 3.7 min on 16 vCPUs (Intel Xeon).", "Together these used 5.0 vCPU-hours."]}}